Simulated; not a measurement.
{"formula": "HfZrO4", "space_group": "P-4m2", "property": "point defect", "of": {"defect": "interstitial Zr"}, "method": {"name": "HSE06 supercell at one k-point, with the atoms held where r²SCAN left them after a search in PBEsol, and corrected for its size", "program": "VASP 6.6.1, with our DFT code for the band gap and the permittivities, and pydefect 0.10.1 for the correction", "known_error": "This sort of defect wasn't checked systematically, but donors' levels deeper than 0.1 eV were 0.3 eV from measured ones on average, and anion vacancies' 0.5 eV."}, "notes": ["Charges from +4 to 0 were calculated, in a supercell of 60 atoms whose images lie 9.6 Å apart. There, at one mean-value k-point, away from Γ, VASP relaxed twelve defect structures with PBEsol, and then, with r²SCAN, the best at each charge that the defect held. A relaxation stops, often at its first step in the second functional, once it is predicted to gain under 4 meV more in the first or 8 meV in the second, and that gain is counted. One that runs out of steps may have up to 50 meV left. The size correction (after Kumagai and Oba) uses a static permittivity of 17 to 104 by axis.", "Each charge's spin was chosen in PBEsol, at a k-point that splits degenerate levels, so a higher one may be the true one. Only its likeliest places were calculated, so a lower one may have been missed. Only the nearest neighbours are listed, so longer bonds may be left out.", "The remaining notes are on the crystal's structure and ground state.", "The gap in r²SCAN is typically 20 to 30% too narrow, by our tests."], "caution": "Some of these results are doubtful; see the notes after them.", "values": {"host_band_gap_eV": 5.96, "stable_charges": [4, 3, 2, 1, 0], "further_charges_may_be_stable": true, "transition_levels": [{"charges": "+4/+3", "above_valence_band_eV": 3.4, "below_conduction_band_eV": 2.56}, {"charges": "+3/+2", "above_valence_band_eV": 3.42, "below_conduction_band_eV": 2.54}, {"charges": "+2/+1", "above_valence_band_eV": 4.38, "below_conduction_band_eV": 1.58}, {"charges": "+1/0", "above_valence_band_eV": 4.49, "below_conduction_band_eV": 1.47}]}, "structure": {"cell": {"a": 3.589, "c": 5.215}, "sites": [["Hf", "1a", 0, 0, 0], ["Zr", "1c", 0.5, 0.5, 0.5], ["O", "2g", 0, 0.5, 0.1951], ["O", "2g", 0, 0.5, 0.6979]], "relaxed_in": "r²SCAN", "starting_structure": "an ordered model of a disordered alloy, made by putting other elements into a structure from the Materials Project or the Crystallography Open Database and relaxing it with the learned potential PET-OMat"}, "ground_state": {"method": "r²SCAN", "program": "our DFT code", "energy_above_hull_meV_per_atom": 38, "magnetic_order": "none"}, "notes_on_the_results": {"notes": ["VASP then ran HSE06 on five of the defect's structures and on the perfect cell, with the atoms held. Those are the states that were stable in r²SCAN or might become so, and the hybrid hasn't tested any other charge. The valence-band top is the perfect cell's highest level, moved by r²SCAN's step from its k-point to the true top, and the gap of 6.0 eV is HSE06's by our DFT code. These values leave out spin–orbit coupling, which hardly changes the ground state's gap.", "As the Fermi level rises through the gap, the defect's charge goes from +4 to +3, then +2, then +1, then 0. (+4/+3) lies 3.40 eV above the valence-band top and 2.56 eV below the conduction-band bottom. (+3/+2) lies 3.42 eV above the valence-band top and 2.54 eV below the conduction-band bottom. (+2/+1) lies 4.38 eV above the valence-band top and 1.58 eV below the conduction-band bottom. (+1/0) lies 4.49 eV above the valence-band top and 1.47 eV below the conduction-band bottom. No negative state was found to be stable in the gap.", "Counting from the valence-band top, the study from r²SCAN's energies, in the same gap, has (+4/+3) at 3.37 eV; (+3/+2) at 3.38 eV; (+2/+1) at 4.24 eV; (+1/0) at 4.36 eV.", "At a charge of +4, it has 8 O at 2.06 to 2.31 Å. At a charge of +3, with one unpaired electron and 55% of the atoms' spin on one Zr, it has 8 O at 2.18 to 2.26 Å. At a charge of +2, it has 8 O at 2.22 to 2.27 Å. At a charge of +1, with one unpaired electron and 50% of the atoms' spin on one Zr, it has 8 O at 2.23 to 2.32 Å. At a charge of 0, it has 8 O at 2.24 to 2.33 Å and 4 Zr at 2.72 Å.", "Where Zr has a partly filled d or f shell, its levels are less sure, since its structures and spins are r²SCAN's, and a hybrid too can misplace such a shell. No run was made at a negative charge, since the search stops where PBEsol shows no level of the defect's own for more electrons, so such a state isn't ruled out.", "The charges +3 and +1 are stable by 0.06 eV at most, which is within this method's error, so they may not all be stable. HSE06 often makes so wide a gap too narrow, by a few tenths of an eV or, in the widest, by over 2 eV, so levels may lie further from one edge or both than is given, and one just inside the true gap may be missed."]}, "run_times": {"this_property": ["Our DFT code, r²SCAN single point (6 atoms, 150 k-points): 4 s on 4 vCPUs (AMD EPYC).", "Our DFT code, HSE06 single point with band energies (6 atoms, 72 k-points, bands at 2 k-points): 11 s on 16 vCPUs (AMD EPYC).", "Our DFT code, r²SCAN single point with band energies (6 atoms, 256 k-points, bands at 4 k-points): 5 s on 4 vCPUs (AMD EPYC).", "Our DFT code, r²SCAN DFPT Γ-point phonons, permittivity and Born charges with their ground state (6 atoms, 150 k-points, further k-points of its own for the field's response): 18 s on 4 vCPUs (AMD EPYC).", "pydefect, finite-size charge corrections, 18 runs: 2 s each on 4 vCPUs, summing to 36 s.", "Its runs, timed or not, include those on the perfect crystal, and the semilocal search for the defect's structures."]}}